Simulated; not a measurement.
{"formula": "TlLuSe2", "space_group": "R-3m", "property": "spin–orbit splittings at the band edges", "method": {"name": "r²SCAN with spin–orbit coupling", "program": "dft", "known_error": "In our tests on 11 semiconductors with no atom heavier than tellurium, r²SCAN's split-off energies were typically 5% under the measured ones (in Carrier and Wei, arXiv:cond-mat/0403409), while its gaps are usually too narrow, and its spin splittings have had only one test against measurement (Sakano et al., arXiv:1205.3005)."}, "notes": ["The bands, and so the gap, were made self-consistent with spin–orbit coupling, with no atom moved.", "The crystal has an inversion, which with time reversal keeps every level twofold, so no band's spins are split.", "Coordinates of k are in the reciprocal axes of the conventional cell.", "The remaining notes are on the crystal's structure and ground state.", "The gap in r²SCAN+rVV10 is typically 20 to 30% too narrow, by our tests.", "With spin–orbit coupling a gap in r²SCAN+rVV10 is usually too narrow, so it needn't be nearer the real one than the gap without."], "values": {"r²SCAN_gap_without_the_coupling_eV": 1.25, "r²SCAN_gap_with_the_coupling_eV": 1.07, "valence_top_at": "zone-boundary point k = (0, 0, 1.5)", "conduction_bottom_at": "zone-boundary point k = (0, 0.5, 1)", "valence_spin_splitting_meV": 0, "valence_spin_splitting_coefficient_α_eV_Å": 0, "conduction_spin_splitting_meV": 0, "conduction_spin_splitting_coefficient_α_eV_Å": 0}, "structure": {"cell": {"a": 4.051, "c": 23.132}, "sites": [["Tl", "3a", 0, 0, 0], ["Lu", "3b", 0, 0, 0.5], ["Se", "6c", 0, 0, 0.234]], "relaxed_in": "r²SCAN+rVV10", "starting_structure": "a calculated one from the Materials Project"}, "ground_state": {"method": "r²SCAN+rVV10", "program": "dft", "energy_above_hull_meV_per_atom": 0, "magnetic_order": "none"}, "notes_on_the_results": {"notes": ["Without the coupling, neither edge is a threefold level that lies clear of the other bands, so no split-off energy is given."]}, "run_times": {"this_property": ["r²SCAN single point, 2 runs (4 atoms): 3 s (100 k-points) and 6 s (392 k-points) on 4 vCPUs (AMD EPYC).", "r²SCAN single point with band energies, 2 runs (4 atoms, 100 k-points): 4 s (bands at 16 k-points) and 5 s (bands at 68 k-points) on 4 vCPUs (AMD EPYC).", "r²SCAN+SOC single point with band energies (4 atoms, 100 k-points, with a search for the band edges over many further k-points): 7 s on 16 vCPUs (AMD EPYC).", "Together these used 3.1 vCPU-minutes."]}}